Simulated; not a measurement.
{"formula": "LaTaIr", "space_group": "P4/nmm", "property": "orbital make-up of the electronic states", "method": {"name": "r²SCAN, with Löwdin's projections of the states", "program": "our DFT code", "known_error": "In our tests on 61 crystals, our DFT code and VASP agreed within 0.05 eV on a centre and 1 point on a share nine times in ten, but another choice of orbitals often changes a share by 10 to 60% of itself, and typically moves a centre by 0.1 eV, or by 0.3 for an early metal's d and 0.7 for a metal's p."}, "notes": ["Our DFT code projects the states on free atoms' orbitals, made orthogonal by Löwdin's method, and our own script averages over energy, so counts and shares are approximate.", "A shell's centre is the mean energy of the middle 80% of its filled states, over all its element's atoms, and its marks are the means around their 10% and 90% points. Its count includes its share of the bonds, so a formally empty shell has one too.", "Energies are from the Fermi level, and states are counted down to −12 eV, or −17 for La 5d and Ta 5d. A shell may have gaps between its marks, so its centre is a mean and needn't be a level. Weight in a distant band can pull a mark far out, and the centre too.", "Densities of states are of both spins, and are converged to about 5%, except beside narrow peaks and in dips. Those at the Fermi level are averaged over about 0.1 eV, so beside a steep edge they take in its tail.", "The rest of the states lies in shells that aren't named, such as most elements' outer s, or in no orbital, as between the atoms. Most metals' empty p shells aren't projected on, so their neighbours' counts and shares take in part of that weight.", "The d shell of La is wide enough to take in part of the neighbours' states, so its weight in the filled states and at the Fermi level can be too high.", "The f shell of La is empty in the free atom, so its count is mixed in from other states, and its weight in the filled states and at the Fermi level depends much on the projection.", "These states are calculated without spin–orbit coupling, which would split Ir 5d and Ta 5d."], "values": {"filled_shells": {"La 5d": {"electrons_per_atom": 2.3, "centre_eV": -1.75, "lower_mark_eV": -4.6, "upper_mark_eV": -0.2}, "La 4f": {"electrons_per_atom": 0.1, "centre_eV": -1.62, "lower_mark_eV": -4.1, "upper_mark_eV": -0.2}, "Ta 5d": {"electrons_per_atom": 3.9, "centre_eV": -2.82, "lower_mark_eV": -4.7, "upper_mark_eV": -0.4}, "Ir 5d": {"electrons_per_atom": 7.8, "centre_eV": -3.47, "lower_mark_eV": -4.5, "upper_mark_eV": -2.2}}, "states_at_the_fermi_level_per_eV_per_atom": 0.71, "mean_states_per_eV_per_atom_in_ranges_from_the_fermi_level": {"−1.5 to 0 eV": 0.77, "−0.3 to 0 eV": 0.86, "0 to 0.3 eV": 0.63, "0 to 1.5 eV": 0.94}, "shares_at_the_fermi_level_percent": {"La 5d": 34, "Ta 5d": 31, "Ir 5d": 8, "La 4f": 4, "the rest": 22}, "states_at_the_fermi_level_per_eV_per_atom_of_its_element": {"La 5d": 0.73, "La 4f": 0.086, "Ta 5d": 0.66, "Ir 5d": 0.18}}, "structure": {"origin_choice": 2, "cell": {"a": 4.559, "c": 6.858}, "sites": [["La", "2c", 0.25, 0.25, 0.3734], ["Ta", "2a", 0.75, 0.25, 0], ["Ir", "2c", 0.25, 0.25, 0.8209]], "relaxed_in": "r²SCAN", "starting_structure": "a calculated one from the Alexandria database"}, "ground_state": {"method": "r²SCAN", "program": "our DFT code", "energy_above_hull_meV_per_atom": 67, "magnetic_order": "none"}, "notes_on_the_results": {"notes": ["Within 1.5 eV of the Fermi level the density of states, per eV and atom and averaged over about 0.1 eV, is highest (1.71) at the upper end of that range. Within 1.5 eV of the Fermi level it is lowest (0.45) at the lower end of that range."]}, "run_times": {"this_property": ["Our DFT code, r²SCAN single point with density of states (6 atoms, 320 k-points, 2,250-point k-mesh for the density of states): 66 s on 4 vCPUs (Intel Xeon)."]}}